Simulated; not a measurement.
{"formula": "Ca2AgSi", "space_group": "Fm-3m", "property": "relaxed structure and formation energy", "method": {"name": "r²SCAN", "program": "dft", "known_error": "On alloys and other crystals with few anions or none in our tests, it missed measured formation enthalpies by 0.05 eV per atom and volumes by 1.5% on average. Its competing phases and elements may have used any of our builds. Put on one zero, their energies agreed within 0.13 meV per atom in nine of ten, but about one magnetic run in fifty ended in another state."}, "notes": ["A learned potential took the relaxation's first steps, and DFT finished it. No distortion of lower symmetry was looked for, except any that an order of spins or orbitals brings, so the crystal may be unstable against one.", "The hull is built from a list of measured and predicted phases of these elements, in the same method. Most of those were relaxed by a learned potential and then loosely by DFT, which in a few left the potential's cell as it was.", "In our tests the cohesive energies of 22 transition metals missed by 0.4 eV per atom on average, and a compound carries its elements' errors in proportion.", "The states at the Fermi level are averaged over about 0.1 eV.", "The formation energy is relative to fcc Ca, fcc Ag and diamond Si.", "Our list of phases has no other structure of this formula, so none was compared."], "values": {"formation_energy_eV_per_atom": -0.386, "energy_above_hull_meV_per_atom": 77, "cohesive_energy_eV_per_atom": 3.31, "band_gap_eV": 0.0, "states_at_fermi_level_per_eV_per_atom": 0.49, "unenhanced_sommerfeld_coefficient_mJ_per_K2_per_mol_of_atoms": 1.16, "density_g_per_cm3": 3.79, "volume_Å3_per_atom": 23.65, "magnetic_order": "none", "dimensions_of_bonding": 3, "is_polar": false, "nearest_neighbours_Å": {"Ca–Ag": 3.13, "Ca–Si": 3.13}, "neighbours": {"Ca": "4 Si at 3.13 Å, 4 Ag at 3.13 Å and 6 Ca at 3.62 Å", "Ag": "8 Ca at 3.13 Å [cube]", "Si": "8 Ca at 3.13 Å [cube]"}, "shortest_distances_of_other_pairs_Å": {"Ag–Si": 3.62}, "lowest_mixture_of_other_formulas": [{"formula": "Ca5Si3", "space_group": "I4/mcm", "share_of_atoms": 0.5, "formation_energy_eV_per_atom": -0.564, "structure_is_from": "the Materials Project"}, {"formula": "CaAg2", "space_group": "Imma", "share_of_atoms": 0.375, "formation_energy_eV_per_atom": -0.28, "structure_is_from": "the Materials Project"}, {"formula": "CaSi", "space_group": "Cmcm", "share_of_atoms": 0.125, "formation_energy_eV_per_atom": -0.609, "structure_is_from": "the Materials Project"}], "energy_above_that_mixture_meV_per_atom": 77}, "structure": {"cell": {"a": 7.233}, "sites": [["Ca", "8c", 0.25, 0.25, 0.25], ["Ag", "4a", 0, 0, 0], ["Si", "4b", 0.5, 0.5, 0.5]], "relaxed_in": "r²SCAN", "before_relaxation": {"source": "a calculated one from the Alexandria database", "space_group": "Fm-3m", "cell": {"a": 7.261}, "sites": [["Ca", "8c", 0.25, 0.25, 0.25], ["Ag", "4a", 0, 0, 0], ["Si", "4b", 0.5, 0.5, 0.5]]}}, "notes_on_the_results": {"notes": ["The relaxed crystal is itself among the listed phases, one built by analogy with a form of Ca₂AgSn.", "No moments survive from a start with parallel spins."]}, "run_times": {"relaxation_and_ground_state": ["The learned potential PET-MAD, first guess at the structure, which DFT may not use (4 atoms): 10 s on 4 vCPUs (AMD EPYC).", "r²SCAN single point, 3 runs (4 atoms): from 5 s (7×7×7 k-mesh, light settings) to 9 s (5×5×5 k-mesh, spin-polarised) on 4 vCPUs (Intel Xeon), summing to 21 s.", "r²SCAN relaxation, 2 runs (4 atoms): 12 s (432 k-points, 3 steps) and 17 s (13×13×13 k-mesh, 4 steps) on 4 vCPUs (Intel Xeon).", "r²SCAN single point with band energies (4 atoms, 8×8×8 k-mesh, bands at 96 k-points): 10 s on 4 vCPUs (Intel Xeon).", "Together these used 4.7 vCPU-minutes."]}}